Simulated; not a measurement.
{"formula": "Pd2In2O7", "space_group": "Fd-3m", "property": "spin–orbit splittings at the band edges", "method": {"name": "r²SCAN with spin–orbit coupling", "program": "dft", "known_error": "In our tests on 11 semiconductors with no atom heavier than tellurium, r²SCAN's split-off energies were typically 5% under the measured ones (in Carrier and Wei, arXiv:cond-mat/0403409), while its gaps are usually too narrow, and its spin splittings have had only one test against measurement (Sakano et al., arXiv:1205.3005)."}, "notes": ["The bands, and so the gap, were made self-consistent with spin–orbit coupling, with no atom moved.", "The crystal has an inversion, which with time reversal keeps every level twofold, so no band's spins are split.", "The remaining notes are on the crystal's structure and ground state.", "The gap of an oxide of Zn, Cd, In or tetravalent Sn in r²SCAN is often half the real one."], "caution": "Some of these results are doubtful; see the notes after them.", "values": {"r²SCAN_gap_without_the_coupling_eV": 2.12, "r²SCAN_gap_with_the_coupling_eV": 2.08, "valence_top_at": "Γ", "conduction_bottom_at": "Γ", "valence_spin_splitting_meV": 0, "valence_spin_splitting_coefficient_α_eV_Å": 0, "conduction_spin_splitting_meV": 0, "conduction_spin_splitting_coefficient_α_eV_Å": 0}, "structure": {"origin_choice": 2, "cell": {"a": 9.943}, "sites": [["Pd", "16c", 0, 0, 0], ["In", "16d", 0.5, 0.5, 0.5], ["O", "8b", 0.375, 0.375, 0.375], ["O", "48f", 0.3413, 0.125, 0.125]], "relaxed_in": "r²SCAN", "starting_structure": "a calculated one from the Alexandria database"}, "ground_state": {"method": "r²SCAN", "program": "dft", "energy_above_hull_meV_per_atom": 0, "magnetic_order": "none"}, "notes_on_the_results": {"notes": ["Without the coupling, the valence edge at Γ is a threefold level. With it, the second pair of levels there lies 45 meV lower than the first, and the third 45 meV lower. The closest fit to one threefold level has a split-off energy of 45 meV, with the reverse of the coupling's sign in p orbitals. That doesn't count as a value, since without the coupling another level lies only 116 meV beyond it, and may be among those pairs.", "Without the coupling, the conduction edge isn't a threefold level that lies clear of the other bands, so it gets no split-off energy."]}, "run_times": {"this_property": ["r²SCAN+SOC single point with band energies (22 atoms, 4×4×4 k-mesh, with a search for the band edges over many further k-points): 17 s on 16 vCPUs (AMD EPYC)."]}}